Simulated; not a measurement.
{"formula": "Fe2PdO", "space_group": "Ima2", "property": "magnetic moments under pressure", "method": {"name": "r²SCAN, from cells of slightly less and more volume with the shape and atoms relaxed, at 0 K", "program": "dft", "known_error": "In our tests of r²SCAN on three strongly magnetic metals, the net moment's fall with pressure was within 12% of the measured one in two of them, but three times too small in YFe₂, and in 29 crystals whose d ln m/d ln V was 1 or more, another meta-GGA found no magnetic order in half, and typically differed by a factor of two in the rest."}, "notes": ["The remaining notes are on the crystal's structure and ground state.", "r²SCAN can give a metal moments that are too large, or that the real one lacks, and can choose the wrong order."], "caution": "Some of these results are doubtful; see the notes after them.", "values": {"log_moment_slope_with_log_volume": null, "hydrostatic_bulk_modulus_GPa": null}, "structure": {"cell": {"a": 5.162, "b": 7.661, "c": 5.212}, "sites": [["Fe", "4a", 0, 0, 0], ["Fe", "4b", 0.25, 0.1378, 0.4033], ["Pd", "4b", 0.25, 0.6964, 0.8522], ["O", "4b", 0.25, 0.1195, 0.776]], "relaxed_in": "r²SCAN", "starting_structure": "a calculated one from the Alexandria database"}, "ground_state": {"method": "r²SCAN", "program": "dft", "energy_above_hull_meV_per_atom": 322, "magnetic_order": "ferromagnetic", "kind_of_order_is_decided_in_this_method": false}, "notes_on_the_results": {"notes": ["Under pressure the cell has a strain that costs next to nothing, so no slope is given.", "Its elastic constants didn't settle whether the structure is mechanically stable, and these results are for it with its symmetry kept.", "The remaining notes are on the crystal's structure and ground state.", "The crystal's relaxation began in space group I-42d with 8 atoms in the primitive cell, and didn't keep that symmetry.", "The magnetic order is undecided, since an order that lay near or below parallel spins in rougher runs has no final run on this structure."]}, "run_times": {"this_property": ["r²SCAN relaxation in a fixed cell, 5 runs (16 atoms, 480 k-points, spin-polarised): from 2.3 min (3 steps) to 4.3 min (5 steps) on 16 vCPUs (AMD EPYC), summing to 17 min."]}}